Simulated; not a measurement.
{"formula": "Li3BiMnO6", "space_group": "C2", "property": "orbital make-up of the electronic states", "method": {"name": "r²SCAN+U (U = 1.7 eV on Mn), with Löwdin's projections of the states", "program": "our DFT code", "known_error": "In our tests on eleven compounds of Cr to Ni, VASP's U, which acts on other orbitals than our DFT code's, gave the d states 1 to 9 points more of the valence edge, in one made the lowest empty state another band's, and moved the d states' centre up by up to 0.4 eV and the anion's p down by up to 0.6 in the five where those were compared, while another choice of orbitals often changes a share by 10 to 60% of itself."}, "notes": ["Our DFT code projects the states on free atoms' orbitals, made orthogonal by Löwdin's method, and our own script averages over energy, so counts and shares are approximate.", "A shell's centre is the mean energy of the middle 80% of its filled states, over all its element's atoms, and its marks are the means around their 10% and 90% points. Its count includes its share of the bonds, so a formally empty shell has one too.", "What a shell has below the lowest energy that is counted, as in the 2s bands of N, O and F, is left out, so its count can be short.", "Energies are from the valence-band top, and states are counted down to −12 eV, or −17 for Bi 6s. A shell may have gaps between its marks, so its centre is a mean and needn't be a level. Weight in a distant band can pull a mark far out, and the centre too.", "The U lowers the filled states of the shell that it acts on and raises the empty ones, so these figures depend on its size.", "The shares of the highest filled and the lowest empty state are means over any states that are degenerate with them. Those within 0.3 eV can differ, since a flatter band nearby can outweigh that state.", "The rest of the states lies in shells that aren't named, such as most elements' outer s, or in no orbital, as between the atoms. Most metals' empty p shells aren't projected on, so their neighbours' counts and shares take in part of that weight.", "These states are calculated without spin–orbit coupling, which would split Bi 6p.", "The remaining notes are on the crystal's structure and ground state.", "In our tests on oxides, the gap in r²SCAN with a U missed measured ones by 0.5 eV on average, and was about as often too wide as too narrow.", "r²SCAN+U can choose the wrong magnetic order, or give one to a crystal that really has none."], "values": {"filled_shells": {"Bi 6s": {"electrons_per_atom": 1.0, "centre_eV": -8.39, "lower_mark_eV": -8.5, "upper_mark_eV": -6.6}, "Bi 6p": {"electrons_per_atom": 1.1, "centre_eV": -3.72, "lower_mark_eV": -4.8, "upper_mark_eV": -1.6}, "Mn 3d": {"electrons_per_atom": 4.8, "centre_eV": -3.26, "lower_mark_eV": -4.9, "upper_mark_eV": -0.7}, "O 2p": {"electrons_per_atom": 5.0, "centre_eV": -1.79, "lower_mark_eV": -4.2, "upper_mark_eV": -0.2}}, "shares_within_0.3_eV_of_the_valence_band_top_percent": {"O 2p": 93, "Mn 3d": 5, "the rest": 2}, "shares_within_0.3_eV_of_the_conduction_band_bottom_percent": {"O 2p": 45, "Mn 3d": 23, "Bi 6s": 21, "the rest": 11}, "shares_of_the_highest_filled_state_percent": {"O 2p": 89, "Mn 3d": 9, "the rest": 2}, "shares_of_the_lowest_empty_state_percent": {"O 2p": 43, "Bi 6s": 20, "Mn 3d": 15, "the rest": 22}}, "structure": {"cell": {"a": 5.106, "b": 9.308, "c": 5.124, "beta": 103.92}, "sites": [["Li", "2a", 0, 0, 0], ["Li", "2a", 0, 0.3381, 0], ["Li", "2b", 0, 0.2228, 0.5], ["Bi", "2b", 0, 0.5559, 0.5], ["Mn", "2b", 0, 0.8799, 0.5], ["O", "4c", 0.2096, 1.0223, 0.7232], ["O", "4c", 0.2149, 0.7307, 0.7056], ["O", "4c", 0.2549, 0.8929, 0.2777]], "relaxed_in": "r²SCAN+U (U = 1.7 eV on Mn)", "starting_structure": "a calculated one from the Open Quantum Materials Database"}, "ground_state": {"method": "r²SCAN+U", "program": "our DFT code", "energy_above_hull_meV_per_atom": 66, "magnetic_order": "antiferromagnetic"}, "run_times": {"this_property": ["Our DFT code, r²SCAN+U single point with density of states (22 atoms, 75 k-points, 847-point k-mesh for the density of states, spin-polarised): 2.9 min on 16 vCPUs (Intel Xeon)."]}}